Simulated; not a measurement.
{"formula": "K2NaInI6", "space_group": "R3", "property": "orbital make-up of the electronic states", "method": {"name": "r²SCAN+rVV10, with Löwdin's projections of the states", "program": "our DFT code", "known_error": "In our tests on 61 crystals, our DFT code and VASP agreed within 0.05 eV on a centre and 1 point on a share nine times in ten, but another choice of orbitals often changes a share by 10 to 60% of itself, and typically moves a centre by 0.1 eV, or by 0.3 for an early metal's d and 0.7 for a metal's p."}, "notes": ["Our DFT code projects the states on free atoms' orbitals, made orthogonal by Löwdin's method, and our own script averages over energy, so counts and shares are approximate.", "A shell's centre is the mean energy of the middle 80% of its filled states, over all its element's atoms, and its marks are the means around their 10% and 90% points. Its count includes its share of the bonds, so a formally empty shell has one too.", "Energies are from the valence-band top, and states are counted down to −17 eV. A shell may have gaps between its marks, so its centre is a mean and needn't be a level. Weight in a distant band can pull a mark far out, and the centre too.", "The shares of the highest filled and the lowest empty state are means over any states that are degenerate with them. Those within 0.3 eV can differ, since a flatter band nearby can outweigh that state.", "The rest of the states lies in shells that aren't named, such as most elements' outer s, or in no orbital, as between the atoms. Most metals' empty p shells aren't projected on, so their neighbours' counts and shares take in part of that weight.", "These states are calculated without spin–orbit coupling, which would split I 5p and In 5p.", "The remaining notes are on the crystal's structure and ground state.", "The gap of a halide in r²SCAN+rVV10 is typically 25 to 35% too narrow, by our tests.", "With spin–orbit coupling a gap in r²SCAN+rVV10 is usually too narrow, so it needn't be nearer the real one than the gap without."], "values": {"filled_shells": {"K 3p": {"electrons_per_atom": 6.0, "centre_eV": -12.66, "lower_mark_eV": -12.7, "upper_mark_eV": -12.6}, "In 5s": {"electrons_per_atom": 1.0, "centre_eV": -5.32, "lower_mark_eV": -11.3, "upper_mark_eV": -4.5}, "In 5p": {"electrons_per_atom": 1.7, "centre_eV": null, "lower_mark_eV": null, "upper_mark_eV": -2.0}, "I 5p": {"electrons_per_atom": 5.5, "centre_eV": -0.99, "lower_mark_eV": -2.6, "upper_mark_eV": -0.2}}, "shares_within_0.3_eV_of_the_valence_band_top_percent": {"I 5p": 99, "the rest": 1}, "shares_within_0.3_eV_of_the_conduction_band_bottom_percent": {"I 5p": 44, "In 5s": 42, "the rest": 14}, "shares_of_the_highest_filled_state_percent": {"I 5p": 99, "the rest": 1}, "shares_of_the_lowest_empty_state_percent": {"In 5s": 40, "I 5p": 40, "the rest": 21}}, "structure": {"cell": {"a": 8.371, "c": 19.956}, "sites": [["K", "3a", 0, 0, 0], ["K", "3a", 0, 0, 0.4884], ["Na", "3a", 0, 0, 0.2198], ["In", "3a", 0, 0, 0.7148], ["I", "9b", 0.0157, 0.4177, 0.4633], ["I", "9b", 0.0823, 0.7245, 0.2956]], "relaxed_in": "r²SCAN+rVV10", "starting_structure": "a calculated one from the Alexandria database"}, "ground_state": {"method": "r²SCAN+rVV10", "program": "our DFT code", "energy_above_hull_meV_per_atom": 49, "magnetic_order": "none"}, "notes_on_the_results": {"notes": ["Part of In 5p lies far down, among the s bands, which pull its lower mark down to −11.3 eV, and can pull its centre too, which comes out at −5.01 eV, so neither is given as a value.", "The highest energy at which K 3p holds most of the states is −12.59 eV, and the next band begins 0.70 eV above that."]}, "run_times": {"this_property": ["Our DFT code, r²SCAN+rVV10 single point with density of states (10 atoms, 4×4×4 k-mesh, 8×8×8 k-mesh for the density of states): 66 s on 16 vCPUs (Intel Xeon)."]}}